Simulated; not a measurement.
{"film": "amorphous In–Ga oxide (In:Ga = 3:1)", "defect": "one added H", "series": "Added H atoms in amorphous In–Ga oxide (In:Ga = 3:1), from site to site", "method": "Plane-wave PAW DFT in our DFT code, at the one k-point (¼, ¼, ¼) and at the film's own fixed lattice. r²SCAN found the structures, with the middle of a smooth cutoff at 330 eV in the searches and then at 540 eV. HSE06, DD-PBE0 and HISS are single points at those structures, at 510 eV. DD-PBE0 has 1/ε∞ = 0.255 of exact exchange, by the film's calculated ε∞, and HISS is a double range-separated hybrid. An even number of electrons was relaxed without spin, and then tested for a lower magnetic state in r²SCAN, but in the hybrids only at saddles with a narrow gap. \"HSE06, relaxed\" is no single point, but has each structure converged again in HSE06. At each charge DFT relaxed starting structures about the site, and for a full shell that stayed there a learned potential proposed more. The lowest form at the site was taken, which needn't be the lowest in the cell. Where hops were searched, it then settled, step by step, into any lower minimum that it reaches with its electrons kept, either over less than 0.2 eV or, if that minimum is no hop away, by a way no higher than its lowest hop. Values are for the settled form unless they say otherwise. H was searched throughout one sphere, of radius 3.5 Å about an O, so its forms lie at different places. At +1 it's a hydroxyl. At −1 it was searched as H⁻ on metal, and separately as a hydroxyl beside two electrons that metals trap within 4.2 Å of the H, and a level takes the lower of those in each method unless it says otherwise. That second search mostly began by drawing two metals together as the O between them made way. It had no learned potential, hops or settling, so how fast its form arises is unknown, and charge 0 wasn't started from it. A hop moves an O or H by over 1.5 Å to another site, or changes what an H is bonded to. It keeps any trapped electrons at every minimum and saddle on its way, and in r²SCAN has a barrier back of at least 0.15 eV. Its barrier is r²SCAN's highest saddle over the start, with no zero-point energy or correction for images. Where it has several, those within 0.1 eV of that one were tested too, and some lower ones, as where its prefactor is large. Its rate adds the waiting time over any of them that lengthens the wait by a quarter or more in some method. An untested one may still be the slowest. A rate is along that one way, and counts no time in any minimum but the start. A hop's end may fall further. A single hop may be undone, so these aren't the activation energies of diffusion. Climbing-image nudged elastic bands (NEBs) ran towards the likeliest neighbouring minima. A saddle was sought at each hump, and any that converged was relaxed down both sides, until saddles, or NEBs with no hump, joined the two ends, or a few rounds had run. The lowest hops found are given, with each sort of end in turn. Rates are from harmonic transition-state theory with quantum modes and no thermal expansion, times Skodje and Truhlar's tunnelling factor for a parabolic barrier. A prefactor is one saddle's rate divided by exp(−barrier/kT), so it includes the zero-point energy, which the barrier leaves out. Every method's rate has r²SCAN's prefactor, in which any other mode within 15 cm⁻¹ of zero counts as 15. The modes are the whole cell's, at the lower cutoff. Structures and charges are r²SCAN's. In, Ga and Zn count as bonded to O within 2.65, 2.35 and 2.5 Å, and to H within 2.45, 2.2 and 2.25. A bond to O is broken or made if it passes that by 0.15 Å on both sides. Coordinates are in Å from the O, the vacant site, the H or the middle of two H.", "film's_making": "The film is modelled by 8 cubic, periodic and stoichiometric cells of 180 atoms, with no surface and no hydrogen of their own. A learned potential cooled each from a melt, at 10 K/ps from 1,900 to 700 K, at no pressure. r²SCAN relaxed the cells to zero pressure, though a cube keeps a shear stress of about 1 GPa, and aged them: it put a vacancy (neutral, and +2) or a proton at each O, or a hydride beside each metal atom, relaxed, undid that and relaxed again, and kept any form that was over 0.04 eV lower with no O–O or metal–metal bond. A wider search can still find lower ones. A sputtered or ALD film isn't made so, and its structure may differ.", "known_errors": "At 34 sites r²SCAN's search was repeated with twice the effort and another seed. Of their 50 lowest barriers, 37 stayed within 0.05 eV. The rest moved by a median of 24%, and three several-fold, mostly as the defect began in another form. At the full cutoff and with opposite finite differences, 12 hops' r²SCAN prefactors moved by 0.08 of a decade (root mean square; 20%), but the harmonic approximation itself wasn't tested. Converged again in cells eight times as large, in r²SCAN at the lower cutoff, 61 barriers moved by 0.10 eV (root mean square; 12% of their mean), and most where the defect rearranges the film widely. Nine more had saddles whose filled level lay over r²SCAN's conduction edge or within 0.3 eV of it, and at least four of those ionised. Even with their electrons kept at the defect, the nine fell by 25% on average (17% in HSE06 at those structures), and two by over 75%. At the same structures, 31 r²SCAN barriers differed in VASP by 0.05 eV (root mean square; 6%). Against the RPA at the same structures, 36 barriers of defects with H were on average 12% lower in r²SCAN, and 7 to 8% in HSE06 and DD-PBE0, while HISS's scattered by 12%. For 24 of bare vacancies, the root mean square difference was 5% in HSE06 and DD-PBE0, 10% in r²SCAN and 14% in HISS. ", "lab_check": "We found no measurement of single hops in a film, or of H⁻'s, so only H⁺'s long-range diffusion was tested. For H⁺ in crystalline In₂O₃, HSE06's diffusivity at 450 °C was 6 times the measured one, within our bar of 30 times, but its activation energy was 44% (0.21 eV) too high, which misses our bar of 25%. In amorphous InGaZnO₄, HSE06's diffusivity (a geometric mean of eight cells) was off from four measured ones by a factor of 12 (from the logarithms' root mean square), within the bar of 30, being about 12 times too low at 100 °C and 19 times too high at 400. Its activation energy was 54% (0.44 eV) over the slope through those four, which misses the bar of 25%, and the other methods' were 46 to 68% over. The search was widened after the first comparison, in which HSE06 had a factor of 14 and 61%. The four are from one study, by way of a later paper's figure, of films rich in H whose ratio we took to be 1:1:1, and don't lie on one line: deuterium's slope up to 200 °C is 0.89 eV, and H's from 300 °C is 1.29. In crystalline ZnO, where we set no bar as measured slopes disagree, HSE06's diffusivity at 300 °C was about 85 times two measured ones, which traps may lower. Models of films' anneals and transistors' drift that were built on like calculations have missed their tests against measurements.", "cell": {"atoms": "In54 Ga18 O108", "side_Å": 13.27, "film's_density_g/cm³": 6.51}, "site": "cell 1, site 102, an O that was chosen at random, apart from its cell's others", "charges": [{"charge": "+1", "start": {"hydrogen_is": "a hydroxyl", "hydrogen": [{"nearest_O_Å": 0.989, "next_O_Å": 1.89, "between_those_O_Å": 2.76, "nearest_O's_metals": "Ga at 2.12 Å (5 O), In at 2.23 Å (5 O), In at 2.25 Å (5 O)", "Bader_charge_e": 0.61}]}, "search": "33 relaxations at neighbouring places, 38 NEBs and 44 saddles", "hops": [{"hop": "the proton moves to another O", "saddles_on_the_way": 1, "H_moves_Å": [0.81], "film's_change": {"furthest_move": "Ga by 0.17 Å"}, "saddle": {"its_unstable_mode_moves_most": "H", "hydrogen": [{"nearest_O_Å": 1.224, "next_O_Å": 1.26, "between_those_O_Å": 2.46, "nearest_O's_metals": "Ga at 2.07 Å (5 O), In at 2.19 Å (5 O), In at 2.19 Å (5 O)", "Bader_charge_e": 0.61}], "atoms_within_3.5_Å_of_the_moving_H_xyz": "H 0.00 0.00 0.00; O 0.96 -0.42 -0.64; O -1.10 0.16 0.58; In -0.55 -1.74 -1.52; Ga -1.52 -1.30 1.84; In -0.80 1.86 1.87; In 2.26 -1.45 0.79; O -1.50 -2.45 0.19; Ga 2.12 0.91 -1.73; O 0.61 -2.07 1.93; O 0.58 1.95 -2.07; O -1.56 -0.15 -2.51; O 0.68 2.79 0.78; In -2.90 0.72 -0.83; O -2.07 2.64 -0.26", "imaginary_wavenumber_cm⁻¹": 1017}, "end": {"hydrogen_is": "a hydroxyl", "hydrogen": [{"nearest_O_Å": 0.999, "next_O_Å": 1.75, "between_those_O_Å": 2.73, "nearest_O's_metals": "Ga at 2.01 Å (6 O), In at 2.19 Å (5 O), In at 2.39 Å (6 O)", "Bader_charge_e": 0.62}]}, "end_over_the_start_eV": {"r²SCAN": 0.0, "HSE06": 0.05, "DD-PBE0": 0.05, "HISS": 0.13, "HSE06, relaxed": 0.06}, "barrier_eV": {"r²SCAN": 0.2, "HSE06": 0.28, "DD-PBE0": 0.29, "HISS": 0.42, "HSE06, relaxed": 0.29}, "barrier's_range_across_methods": {"eV": 0.22, "percent_of_their_mean": 73}, "zero-point_change_eV": -0.15, "rates": {"100 °C": {"prefactor_THz": 600.0, "log10_of_the_rate_per_second": {"HSE06": 11.0, "DD-PBE0": 10.9, "HISS": 9.1, "HSE06, relaxed": 10.9}, "range_in_decades": 1.9, "H's_rate_over_D's": 3.8}, "250 °C": {"prefactor_THz": 170.0, "log10_of_the_rate_per_second": {"HSE06": 11.6, "DD-PBE0": 11.5, "HISS": 10.2, "HSE06, relaxed": 11.5}, "range_in_decades": 1.4, "H's_rate_over_D's": 2.7}, "400 °C": {"prefactor_THz": 89.0, "log10_of_the_rate_per_second": {"HSE06": 11.9, "DD-PBE0": 11.8, "HISS": 10.8, "HSE06, relaxed": 11.8}, "range_in_decades": 1.1, "H's_rate_over_D's": 2.2}}, "notes": ["No rate is given where the highest saddle counted, with its zero-point energy, is under 2kT, or where it would pass kT/h, as the theory then fails."]}, {"hop": "the proton moves to another O", "saddles_on_the_way": 1, "H_moves_Å": [1.68], "film's_change": {"furthest_move": "O by 0.33 Å"}, "saddle": {"its_unstable_mode_moves_most": "H", "hydrogen": [{"nearest_O_Å": 1.229, "next_O_Å": 1.28, "between_those_O_Å": 2.5, "nearest_O's_metals": "Ga at 2.00 Å (5 O), In at 2.21 Å (5 O), In at 2.24 Å (6 O)", "Bader_charge_e": 0.61}], "atoms_within_3.5_Å_of_the_moving_H_xyz": "H 0.00 0.00 0.00; O 0.30 -1.04 -0.59; O -0.12 1.15 0.55; Ga 1.38 0.08 -1.85; O -0.17 1.16 -2.21; O -2.33 -0.88 0.52; Ga 1.60 1.63 1.24; In -1.77 0.77 1.78; O 2.49 0.73 -0.38; O 1.80 -0.09 2.23; In 1.43 -2.38 0.76; In -1.40 -2.32 -1.28; In -1.18 2.73 -1.05; O -2.88 1.73 -0.25", "imaginary_wavenumber_cm⁻¹": 1118}, "end": {"hydrogen_is": "a hydroxyl", "hydrogen": [{"nearest_O_Å": 0.979, "next_O_Å": 1.98, "between_those_O_Å": 2.72, "nearest_O's_metals": "Ga at 1.97 Å (5 O), In at 2.15 Å (6 O), In at 2.55 Å (6 O)", "Bader_charge_e": 0.61}]}, "end_over_the_start_eV": {"r²SCAN": 0.07, "HSE06": 0.06, "DD-PBE0": 0.06, "HISS": 0.04, "HSE06, relaxed": 0.06}, "barrier_eV": {"r²SCAN": 0.52, "HSE06": 0.59, "DD-PBE0": 0.59, "HISS": 0.66, "HSE06, relaxed": 0.58}, "barrier's_range_across_methods": {"eV": 0.15, "percent_of_their_mean": 25}, "zero-point_change_eV": -0.13, "rates": {"100 °C": {"prefactor_THz": 830.0, "log10_of_the_rate_per_second": {"r²SCAN": 7.9, "HSE06": 7.0, "DD-PBE0": 6.9, "HISS": 5.9, "HSE06, relaxed": 7.0}, "range_in_decades": 2.0, "H's_rate_over_D's": 5.8}, "250 °C": {"prefactor_THz": 190.0, "log10_of_the_rate_per_second": {"r²SCAN": 9.3, "HSE06": 8.6, "DD-PBE0": 8.6, "HISS": 7.9, "HSE06, relaxed": 8.6}, "range_in_decades": 1.4, "H's_rate_over_D's": 3.2}, "400 °C": {"prefactor_THz": 93.0, "log10_of_the_rate_per_second": {"r²SCAN": 10.1, "HSE06": 9.6, "DD-PBE0": 9.5, "HISS": 9.0, "HSE06, relaxed": 9.6}, "range_in_decades": 1.1, "H's_rate_over_D's": 2.5}}}, {"hop": "the proton moves to another O", "saddles_on_the_way": 1, "H_moves_Å": [1.58], "film's_change": {"furthest_move": "O by 0.31 Å"}, "saddle": {"its_unstable_mode_moves_most": "H", "hydrogen": [{"nearest_O_Å": 1.235, "next_O_Å": 1.26, "between_those_O_Å": 2.36, "nearest_O's_metals": "Ga at 2.03 Å (5 O), In at 2.18 Å (5 O), In at 2.22 Å (5 O)", "Bader_charge_e": 0.6}], "atoms_within_3.5_Å_of_the_moving_H_xyz": "H 0.00 0.00 0.00; O 0.56 -1.08 0.20; O 0.00 1.00 -0.77; Ga 1.81 0.12 -0.85; Ga -0.88 0.31 -2.29; O -1.93 -0.58 1.69; In -1.08 -2.40 -0.36; O -2.10 -0.89 -1.46; O 0.12 2.06 1.89; O 2.66 0.96 0.68; In -0.91 3.00 0.17; O 0.47 -0.67 -3.05; In 1.72 -2.06 1.82; O -2.63 1.96 0.78; In -1.35 1.03 2.93; In -3.46 -0.01 0.29", "imaginary_wavenumber_cm⁻¹": 1248}, "end": {"hydrogen_is": "a hydroxyl", "hydrogen": [{"nearest_O_Å": 0.978, "next_O_Å": 2.19, "between_those_O_Å": 2.68, "nearest_O's_metals": "Ga at 1.92 Å (4 O), Ga at 2.13 Å (5 O), In at 2.46 Å (6 O)", "Bader_charge_e": 0.61}]}, "end_over_the_start_eV": {"r²SCAN": 0.22, "HSE06": 0.2, "DD-PBE0": 0.2, "HISS": 0.2, "HSE06, relaxed": 0.2}, "barrier_eV": {"r²SCAN": 0.77, "HSE06": 0.8, "DD-PBE0": 0.81, "HISS": 0.91, "HSE06, relaxed": 0.79}, "barrier's_range_across_methods": {"eV": 0.14, "percent_of_their_mean": 18}, "zero-point_change_eV": -0.13, "rates": {"100 °C": {"prefactor_THz": 1000.0, "log10_of_the_rate_per_second": {"r²SCAN": 4.7, "HSE06": 4.2, "DD-PBE0": 4.1, "HISS": 2.7, "HSE06, relaxed": 4.3}, "range_in_decades": 2.0, "H's_rate_over_D's": 6.7}, "250 °C": {"prefactor_THz": 210.0, "log10_of_the_rate_per_second": {"r²SCAN": 6.9, "HSE06": 6.6, "DD-PBE0": 6.5, "HISS": 5.5, "HSE06, relaxed": 6.7}, "range_in_decades": 1.4, "H's_rate_over_D's": 3.3}, "400 °C": {"prefactor_THz": 100.0, "log10_of_the_rate_per_second": {"r²SCAN": 8.3, "HSE06": 8.0, "DD-PBE0": 7.9, "HISS": 7.2, "HSE06, relaxed": 8.0}, "range_in_decades": 1.1, "H's_rate_over_D's": 2.5}}}]}, {"charge": "−1", "start": {"hydrogen_is": "H on metal", "hydrogen": [{"nearest_O_Å": 2.624, "its_metals": "In at 1.77 Å (4 O), In at 2.05 Å (5 O)", "Bader_charge_e": -0.4}]}, "search": "22 relaxations at neighbouring places, 11 NEBs and 23 saddles", "ionising": "It can give electrons to the conduction band, as it becomes a hydroxyl. In r²SCAN the lowest such way found has its top 1.50 eV over the start. That is only an upper bound, and has no rate, since the band lies well over its true edge at this k-point.", "hops": [{"hop": "H moves among the metals", "saddles_on_the_way": 1, "H_moves_Å": [1.75], "film's_change": {"furthest_move": "O by 2.14 Å", "move_over_0.5_Å": "9 O and 2 In", "bonds_broken": "6 In–O and 1 Ga–O", "bonds_made": "5 In–O"}, "saddle": {"its_unstable_mode_moves_most": "H", "hydrogen": [{"nearest_O_Å": 2.109, "its_metals": "In at 1.72 Å (4 O), In at 2.30 Å (6 O)", "Bader_charge_e": -0.34}], "atoms_within_3.5_Å_of_the_moving_H_xyz": "H 0.00 0.00 0.00; In 0.16 -0.95 -1.42; O 1.02 1.79 0.43; In 0.21 -1.69 1.54; O -1.60 -1.74 -0.29; O 2.14 -0.99 0.90; O -0.51 0.10 2.47; Ga 2.52 0.74 0.69; Ga -0.05 1.88 1.96; O 2.24 -0.47 -1.95; O -0.67 -0.04 -3.13; O -3.14 0.49 1.26; Ga 0.64 3.31 -0.69; In -2.64 2.24 -0.20", "imaginary_wavenumber_cm⁻¹": 86}, "end": {"hydrogen_is": "H on metal", "hydrogen": [{"nearest_O_Å": 2.344, "its_metals": "In at 1.85 Å (4 O), In at 2.22 Å (5 O)", "Bader_charge_e": -0.4}]}, "end_over_the_start_eV": {"r²SCAN": 0.82, "HSE06": 1.0, "DD-PBE0": 1.01, "HISS": 1.3, "HSE06, relaxed": 0.97}, "barrier_eV": {"r²SCAN": 1.03, "HSE06": 1.1, "DD-PBE0": 1.11, "HISS": 1.34, "HSE06, relaxed": 1.09}, "barrier's_range_across_methods": {"eV": 0.31, "percent_of_their_mean": 27}, "zero-point_change_eV": -0.07, "rates": {"100 °C": {"prefactor_THz": 60.0, "log10_of_the_rate_per_second": {"r²SCAN": -0.2, "HSE06": -1.1, "DD-PBE0": -1.3, "HISS": -4.3, "HSE06, relaxed": -0.9}, "range_in_decades": 4.2, "H's_rate_over_D's": 1.0}, "250 °C": {"prefactor_THz": 47.0, "log10_of_the_rate_per_second": {"r²SCAN": 3.7, "HSE06": 3.0, "DD-PBE0": 2.9, "HISS": 0.8, "HSE06, relaxed": 3.2}, "range_in_decades": 3.0, "H's_rate_over_D's": 1.0}, "400 °C": {"prefactor_THz": 42.0, "log10_of_the_rate_per_second": {"r²SCAN": 5.9, "HSE06": 5.4, "DD-PBE0": 5.3, "HISS": 3.6, "HSE06, relaxed": 5.5}, "range_in_decades": 2.3, "H's_rate_over_D's": 1.0}}, "notes": ["In HISS there is little or no barrier back, so the end wouldn't last."]}, {"hop": "from H on metal to a hydroxyl", "saddles_on_the_way": 1, "H_moves_Å": [3.0], "film's_change": {"furthest_move": "O by 0.35 Å", "bonds_broken": "1 In–O"}, "saddle": {"its_unstable_mode_moves_most": "H", "hydrogen": [{"nearest_O_Å": 1.356, "next_O_Å": 2.46, "between_those_O_Å": 3.05, "nearest_O's_metals": "Ga at 1.80 Å (4 O), In at 2.16 Å (6 O), In at 2.22 Å (5 O)", "its_metals": "In at 1.82 Å (4 O), In at 2.06 Å (5 O)", "Bader_charge_e": 0.04}], "atoms_within_3.5_Å_of_the_moving_H_xyz": "H 0.00 0.00 0.00; O 0.99 0.06 0.93; In -0.96 -0.22 -1.54; In -0.91 -0.82 1.65; Ga 1.37 1.80 0.70; O 1.22 0.36 -2.10; O -0.26 2.53 0.32; O -0.58 -2.54 0.39; O -1.72 1.02 2.31; O -0.07 -2.02 -2.41; In 2.30 -1.33 1.93", "imaginary_wavenumber_cm⁻¹": 1070}, "end": {"hydrogen_is": "a hydroxyl", "hydrogen": [{"nearest_O_Å": 1.022, "next_O_Å": 1.57, "between_those_O_Å": 2.54, "nearest_O's_metals": "Ga at 1.84 Å (4 O), In at 2.20 Å (6 O), In at 2.41 Å (5 O)", "Bader_charge_e": 0.63}], "trapped_electrons": {"of_the_highest_filled_level": "In with 4 O has 26% (and gains 0.67 e), In with 5 O has 13% (and gains 0.34 e)", "closest_of_those_metals": "In–In at 2.82 Å, against 3.11 in the perfect film"}}, "end_over_the_start_eV": {"r²SCAN": 0.11, "HSE06": 0.08, "DD-PBE0": 0.1, "HISS": 0.29, "HSE06, relaxed": 0.07}, "barrier_eV": {"r²SCAN": 1.36, "HSE06": 1.37, "DD-PBE0": 1.39, "HISS": 1.54, "HSE06, relaxed": 1.37}, "barrier's_range_across_methods": {"eV": 0.18, "percent_of_their_mean": 13}, "zero-point_change_eV": -0.06, "rates": {"100 °C": {"prefactor_THz": 330.0, "log10_of_the_rate_per_second": {"HSE06": -4.0, "DD-PBE0": -4.3, "HISS": -6.3, "HSE06, relaxed": -4.0}, "range_in_decades": 2.3, "H's_rate_over_D's": 2.7}, "250 °C": {"prefactor_THz": 160.0, "log10_of_the_rate_per_second": {"HSE06": 1.0, "DD-PBE0": 0.8, "HISS": -0.7, "HSE06, relaxed": 1.0}, "range_in_decades": 1.7, "H's_rate_over_D's": 1.9}, "400 °C": {"prefactor_THz": 120.0, "log10_of_the_rate_per_second": {"HSE06": 3.8, "DD-PBE0": 3.7, "HISS": 2.5, "HSE06, relaxed": 3.8}, "range_in_decades": 1.3, "H's_rate_over_D's": 1.7}}, "notes": ["At the saddle, in r²SCAN, the highest filled level lies over the conduction edge or within 0.3 eV of it, so in a larger cell the band may take its electrons.", "At the end, in r²SCAN, the highest filled level lies over the conduction edge or within 0.3 eV of it, so in a larger cell the band may take its electrons."]}]}], "note_on_the_runs": "A run of rough relaxations has up to four, with the time of all and the steps of the longest.", "run_times": ["rough r²SCAN relaxations of a search, in our DFT code, 16 runs (181 atoms): 112 to 638 s each on 8 vCPUs (AMD EPYC).", "rough r²SCAN bands, with their saddles and descents, in our DFT code, 49 runs (181 atoms): 496 to 4,238 s each on 8 vCPUs (AMD EPYC, Intel Xeon).", "r²SCAN saddle search and single point, in our DFT code, 6 runs (181 atoms): 239 to 356 s each on 8 vCPUs (AMD EPYC).", "single points in HSE06, DD-PBE0, HISS, with the search for lower states, in our DFT code, 10 runs (181 atoms): 38 to 101 s each on one H200.", "HSE06 saddle search and single point, in our DFT code, 5 runs (181 atoms): 30 to 44 s each on one H200.", "r²SCAN relaxation and single point, in our DFT code, 5 runs (181 atoms): 172 to 302 s each on 8 vCPUs (AMD EPYC).", "HSE06 relaxation and single point, in our DFT code, 5 runs (181 atoms): 22 to 23 s each on one H200.", "the whole cell's rough r²SCAN force constants, by finite differences, in our DFT code, 7 runs (181 atoms): 178 to 213 s each on one H200."]}